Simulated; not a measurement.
{"formula": "La6IrSn2", "space_group": "P-62m", "property": "Mössbauer parameters", "of": {"nucleus": "119Sn"}, "method": {"name": "r²SCAN", "program": "dft", "known_error": "These runs use the DFT code's usual PAW data, as the ground state did."}, "notes": ["The parameters are for atoms at rest. Velocities are for the γ ray of 23.87 keV. The splitting has the sign of eQVzz, for the excited level's tabulated quadrupole moment Q of −132 mb (Stone, IAEA, INDC(NDS)-0833, 2021).", "The hyperfine field rests on the calculated magnetic order, leaves out its orbital and dipolar parts, and isn't given as a value. At Sb in Pd₂MnSb it was 15% too large (Phys. Rev. C 13, OSTI 7362589).", "The isomer shift is against CaSnO₃ or SnO₂, from the density at the nucleus by a straight line that is fitted to the measured shifts of 27 sites. How well it ranks similar crystals hasn't been tested.", "Spin–orbit coupling is left out, which can move the gradients at and beside Ir and Sn. In our tests it moved some heavy elements' by next to nothing, and Bi's in Bi₂Se₃ by over half.", "The gradients are those of the magnetic state, whose order, uneven filling of the orbitals or slight distortion can give a site a gradient or an asymmetry that the structure's symmetry forbids.", "A range runs over a site's atoms, which the magnetic state makes differ.", "The remaining notes are on the crystal's structure and ground state.", "r²SCAN can give a metal moments that are too large, or that the real one lacks, and can choose the wrong order."], "caution": "The crystal's structure or ground state is in some doubt; see the notes after the results.", "structure": {"cell": {"a": 8.669, "c": 4.398}, "sites": [["La", "3f", 0.4081, 0, 0], ["La", "3g", 0.7639, 0, 0.5], ["Ir", "1a", 0, 0, 0], ["Sn", "2d", "1/3", "2/3", 0.5]], "relaxed_in": "r²SCAN", "starting_structure": "a calculated one from the Alexandria database"}, "values": {"sites": {"Sn": {"isomer_shift_mm_per_s": 1.88, "quadrupole_splitting_mm_per_s": {"from": -0.19, "to": -0.16}, "Vzz_1e21_V_per_m2": {"from": 1.86, "to": 2.18}, "asymmetry": {"from": 0.41, "to": 0.47}, "Vzz_axis": "along c", "contact_hyperfine_field_T": null}}}, "ground_state": {"method": "r²SCAN", "program": "dft", "energy_above_hull_meV_per_atom": 55, "magnetic_order": "antiferromagnetic", "kind_of_order_is_decided_in_this_method": false}, "notes_on_the_results": {"notes": ["At Sn the calculation gives a contact hyperfine field of size 1.5 to 4.3 T.", "By Löwdin's projections in the DFT code, Sn's valence shell holds 1.38 s and 3.12 p electrons, of which the p orbital along the axis of Vzz holds 1.04 electrons, and the two across it 1.04 each on average. These counts move charge from anions to cations, so they compare only between sites with like neighbours, and to about 0.03 electron. In our tests an imbalance of under 0.2 electron followed the gradient poorly. In a few test crystals an s electron was worth about +3.6 mm/s of shift, and a p electron −0.4.", "The remaining notes are on the crystal's structure and ground state.", "In its magnetic order, a distortion shifts atoms by up to 0.04 Å, which is averaged out in the structure that is given."]}, "run_times": {"this_property": ["r²SCAN single point with electric field gradients (18 atoms, 330 k-points, spin-polarised): 12 min on 16 vCPUs (Intel Xeon).", "r²SCAN single point with electric field gradients on a coarser k-mesh as a check (18 atoms, 180 k-points, spin-polarised): 8.1 min on 16 vCPUs (Intel Xeon).", "r²SCAN single point, 2 runs (18 atoms, 198 k-points, spin-polarised): 6.9 to 9.2 min each on 16 vCPUs (AMD EPYC).", "Together these used 9.6 vCPU-hours."]}}